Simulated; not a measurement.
{"formula": "La2IrPt3Sb4", "space_group": "P-4m2", "property": "Bader charges", "method": {"name": "r²SCAN, with Bader's analysis of the density", "program": "our DFT code", "known_error": "In our tests on over 100 crystals, our DFT code's and VASP's mean charges of an element differed by 0.01 e in the median, and by about 0.3 e at most, in perchlorates, where our DFT code's match a calculation with all the electrons."}, "notes": ["Sites are numbered by element in the order of the structure's list, and are given only where an element's atoms differ by 0.05 e or more.", "A Bader charge is not an oxidation state: in a salt it's usually smaller, and in an alloy it also counts how the atoms share the space.", "Our own script averages the atoms' charges, and gives any maximum of the density on a bond between two like atoms of a non-metal or metalloid to those atoms.", "Electrons between the atoms, as in an electride, count as an atom's unless the density has a maximum there.", "The values leave out spin–orbit coupling."], "values": {"mean_charges_e": {"La": 1.64, "Ir": -1.07, "Pt": -1.16, "Sb": 0.32}, "charges_of_unlike_sites_e": {"Pt1": -1.01, "Pt2": -1.23}, "mean_basin_volumes_Å3": {"La": 22.8, "Ir": 23.7, "Pt": 24.3, "Sb": 21.4}}, "structure": {"cell": {"a": 4.673, "c": 10.44}, "sites": [["La", "2g", 0, 0.5, 0.2362], ["Ir", "1a", 0, 0, 0], ["Pt", "1b", 0.5, 0.5, 0], ["Pt", "2g", 0, 0.5, 0.6247], ["Sb", "1c", 0.5, 0.5, 0.5], ["Sb", "1d", 0, 0, 0.5], ["Sb", "2g", 0, 0.5, 0.8745]], "relaxed_in": "r²SCAN", "starting_structure": "a calculated one from the Alexandria database"}, "ground_state": {"method": "r²SCAN", "program": "our DFT code", "energy_above_hull_meV_per_atom": 85, "magnetic_order": "none"}, "run_times": {"this_property": ["Our DFT code, r²SCAN single point with Bader charges (10 atoms, 384 k-points): 47 s on 4 vCPUs (AMD EPYC)."]}}